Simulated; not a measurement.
{"series": "RhF3*, on the clean faces of conductors", "what_changes": "the face", "about": "These values are gathered from the members' own records, and the series may have further members that aren't given here. A pair of members is compared in the methods that have both. The methods disagree on it if two put it in opposite orders, each by more than any stated margin, and it's otherwise too close to tell if one is within that margin. Signs are counted likewise. A percentage is null where the mean size is within the margin. Agreement between methods doesn't show that they're right.", "quantities": [{"quantity": "the energy of RhF3(g) → RhF3*, in eV", "methods_and_checks": ["Plane-wave PAW DFT. rev-vdW-DF2 made the structures and vibrations, from starts that learned potentials proposed, and r²SCAN+rVV10, optB88-vdW and RPBE are single points on those structures. optB88-vdW is close kin to rev-vdW-DF2, so their agreement shows little, and RPBE has no dispersion, so it binds large fragments too weakly. A star marks what is adsorbed. Each fragment is alone in its cell on a clean face, where a film that grows is crowded and rough. Energies are electronic, with no zero-point energy unless they say so. Against 9 binding energies of H, O and small molecules on Ru, Rh and Ir, derived from measurements, the mean absolute error was 0.33 eV (29% of the mean size) in rev-vdW-DF2, 0.49 (43%) in r²SCAN+rVV10, 0.33 (29%) in optB88-vdW and 0.29 (25%) in RPBE. In rev-vdW-DF2, all of them were too strong. RPBE's error is mostly that of NH₃ and two alkanes, which it binds too weakly or not at all. In rev-vdW-DF2, 7 differences between them of over 0.2 eV (0.61 on average) were 25% off, and 100% had the right sign. So rev-vdW-DF2 missed our pass mark (0.2 eV and 25%, with differences under 50% off and 85% right in sign). Trends between faces are barely tested. No measured case had a halogen, a precursor or a large ligand, or was on Mo or a compound. In all 26 whole reactions that were checked against tabulated enthalpies (of metal halides, carbonyls and RuO₄), all four methods put the way from the gaseous precursor to the film too far uphill, by a mean 1.6 to 1.9 eV a molecule (47% to 57% of the mean size). Their spread doesn't show this error, and how it's shared among the steps is unknown."], "members": [{"member": "MnP-type RhSi(011)", "rev-vdW-DF2": -5.2, "r²SCAN+rVV10": -5.48, "optB88-vdW": -5.22, "RPBE": -4.27}, {"member": "Rh(111)", "note": "In DFT 1 of its 2 starts didn't stay whole, and the lowest of those became RhF2* + F*, so this minimum may be a high and short-lived one, whose energy is no guide to how strongly the face binds it.", "rev-vdW-DF2": -3.71, "r²SCAN+rVV10": -4.02, "optB88-vdW": -3.75, "RPBE": -2.51}, {"member": "RhAl(110)", "note": "In DFT 1 of its 5 starts didn't stay whole, and the lowest of those became RhF2* + F*, so this minimum may be a high and short-lived one, whose energy is no guide to how strongly the face binds it.", "rev-vdW-DF2": -5.0, "r²SCAN+rVV10": -5.14, "optB88-vdW": -5.09, "RPBE": -3.91}], "agreement": {"margin": 0.05, "all methods but RPBE": {"on_each_member's_sign": {"agree": 3, "disagree": 0}, "on_each_pair's_order": {"agree": 3, "disagree": 0}}, "all methods": {"on_each_member's_sign": {"agree": 3, "disagree": 0}, "on_each_pair's_order": {"agree": 3, "disagree": 0}}, "r²SCAN+rVV10 against rev-vdW-DF2": {"on_each_member's_sign": {"agree": 3, "disagree": 0}, "on_each_pair's_order": {"agree": 3, "disagree": 0}, "mean_difference": -0.243, "mean_absolute_difference_as_percent_of_the_mean_size": 5.2, "mean_absolute_difference_in_changes_between_members_as_percent_of_their_mean_size": 11.4}, "optB88-vdW against rev-vdW-DF2": {"on_each_member's_sign": {"agree": 3, "disagree": 0}, "on_each_pair's_order": {"agree": 3, "disagree": 0}, "mean_difference": -0.05, "mean_absolute_difference_as_percent_of_the_mean_size": 1.1, "mean_absolute_difference_in_changes_between_members_as_percent_of_their_mean_size": 4.7}, "RPBE against rev-vdW-DF2": {"on_each_member's_sign": {"agree": 3, "disagree": 0}, "on_each_pair's_order": {"agree": 3, "disagree": 0}, "mean_difference": 1.07, "mean_absolute_difference_as_percent_of_the_mean_size": 23.1, "mean_absolute_difference_in_changes_between_members_as_percent_of_their_mean_size": 18.1}}}]}